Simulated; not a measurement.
{"formula": "GdNi", "space_group": "Cmcm", "property": "relaxed structure and ground state", "method": {"name": "revPBE", "program": "dft", "in_general": "The crystal is relaxed with density functional theory in a plane-wave PAW code, using revPBE, a GGA functional, with spin. DFT starts from a learned potential's guess (PET-MAD or PET-OMat) where that lies near the starting structure, and from the starting structure too where the guess goes far. A few collinear magnetic orders are tried wherever a moment survives, and the relaxation keeps the starting symmetry unless such an order lowers it. All this is at 0 K, for perfectly ordered crystals, without zero-point energy, spin–orbit coupling, a Hubbard U or long-range dispersion forces."}, "structure": {"cell": {"a": 3.826, "b": 10.535, "c": 4.219}, "sites": [["Gd", "4c", 0, 0.1387, 0.25], ["Ni", "4c", 0, 0.4291, 0.25]], "relaxed_in": "revPBE", "starting_structure": "a measured one from the Crystallography Open Database", "before_relaxation": {"space_group": "Cmcm", "cell": {"a": 3.778, "b": 10.365, "c": 4.221}, "sites": [["Gd", "4c", 0, 0.14, 0.25], ["Ni", "4c", 0, 0.428, 0.25]]}}, "values": {"volume_Å3_per_atom": 21.25, "density_g_per_cm3": 8.44, "formation_energy_eV_per_atom": -0.405, "band_gap_eV": 0.0, "magnetic_order": "antiferromagnetic", "net_spin_moment_μB_per_formula_unit": 0.0, "largest_atomic_spin_moment_μB": 6.99}, "measured": ["Measured at an unlisted temperature: a = 3.778 Å, b = 10.365 Å and c = 4.221 Å (Blanco et al., Journal of Physics: Condensed Matter 4, 8233, 1992; COD 1539780). The relaxed volume is 2.9% larger. In the measured cell, the relaxed fractional coordinates put every atom within 0.02 Å of its measured place."], "notes_on_the_results": {"notes": ["Relaxed GdNi: space group Cmcm, 4 atoms in the primitive cell, 21.25 Å³ per atom, 8.44 g/cm³", "Neighbours: Gd has 7 Ni (2 at 2.92, 4 at 2.94 and 1 at 3.06 Å) and 6 Gd (2 at 3.60 and 4 at 3.69 Å). Ni has 2 Ni at 2.58 Å (109° apart) and 7 Gd (2 at 2.92, 4 at 2.94 and 1 at 3.06 Å).", "Formation energy: −0.405 eV per atom, from ferromagnetic hcp Gd (space group P6_3/mmc) and ferromagnetic fcc Ni (space group Fm-3m).", "Magnetism: undecided, since the lowest states are too close to rank with confidence. One has a net moment of 7.2 μB per formula unit, and the results here are for another, which is antiferromagnetic, with no net moment. Spins are opposed in all of the Gd–Gd pairs at 3.60 Å and in half at 3.69 Å. The spins form (110) layers 1.0 to 2.6 Å apart, two up and two down. The moments within atomic spheres, whose radii are about 0.4 of each atom's shortest bond and so grow with it, are Gd ±6.99, Ni ±0.04 μB.", "This is the lowest state found from nine collinear starts. On the structure relaxed from parallel spins, rougher runs with fewer k-points give the states these energies in meV per Gd, by the share of Gd–Gd pairs that are opposed: this order (all at 3.60 Å, half at 3.69 Å and all at 3.83 Å), −2.2; parallel, 0; half at 3.60 Å, half at 3.69 Å and all at 3.83 Å, +0.8; half at 3.60 Å, half at 3.69 Å and none at 3.83 Å, +3.9. With the full k-points, and relaxed only where that promised a gain, this state lies 2.4 meV per Gd below parallel spins. This order promised next to none, so its structure is the one to which the parallel start relaxed. The list leaves out further states, from +5.4 up.", "Band gap (revPBE): none, so it is a metal. The density of states at the Fermi level, averaged over about 0.1 eV, is 0.82 per eV per atom."]}, "run_times": {"this_calculation": ["revPBE single point, 14 runs (spin-polarised): from 5 s (4 atoms, 120 k-points) to 28 s (8 atoms, 240 k-points, light settings) on 4 vCPUs, summing to 3.3 min.", "revPBE single point (8 atoms, 1,280 k-points, spin-polarised): 73 s on 16 vCPUs (Intel Xeon).", "revPBE relaxation (4 atoms, 480 k-points, spin-polarised, 6 steps): 20 s on 4 vCPUs (Intel Xeon).", "revPBE relaxation, 2 runs (4 atoms, spin-polarised, 6 steps): 20 s (2,700 k-points) and 31 s (2,560 k-points) on 16 vCPUs (AMD EPYC).", "revPBE single point with band energies (8 atoms, 1,280 k-points, bands at 378 k-points, spin-polarised): 57 s on 16 vCPUs (AMD EPYC).", "Together these used 63 vCPU-minutes."]}}